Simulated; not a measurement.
{"formula": "SiP", "space_group": "Cmc2_1", "property": "relaxed structure and ground state", "method": {"name": "optB86b-vdW", "program": "VASP 6.6.1", "in_general": "The crystal is relaxed with density functional theory in VASP, a plane-wave PAW code, using optB86b-vdW, a nonlocal van der Waals functional, with spin. DFT starts from a learned potential's guess (PET-MAD or PET-OMat) where that lies near the starting structure, and from the starting structure too where the guess goes far. A few collinear magnetic orders are tried wherever a moment survives, and the relaxation keeps the starting symmetry unless such an order lowers it. All this is at 0 K, for perfectly ordered crystals, without zero-point energy, spin–orbit coupling or a Hubbard U. VASP gives the energies, forces and stresses, and our own optimiser moves the atoms and the cell, with the stress corrected for the finite cutoff."}, "values": {"volume_Å3_per_atom": 20.55, "density_g_per_cm3": 2.39, "formation_energy_eV_per_atom": -0.15, "band_gap_eV": 1.16, "least_direct_gap_eV": 1.33, "magnetic_order": "none"}, "structure": {"cell": {"a": 3.527, "b": 20.576, "c": 13.592}, "sites": [["Si", "4a", 0, 0.0601, 0], ["Si", "4a", 0, 0.171, 0.0423], ["Si", "4a", 0, 0.2018, 0.6153], ["Si", "4a", 0, 0.2045, 0.4427], ["Si", "4a", 0, 0.4327, 0.9272], ["Si", "4a", 0, 0.4355, 0.1], ["P", "4a", 0, 0, 0.6438], ["P", "4a", 0, 0.1136, 0.3474], ["P", "4a", 0, 0.2312, 0.8989], ["P", "4a", 0, 0.3105, 0.6461], ["P", "4a", 0, 0.3446, 0.1951], ["P", "4a", 0, 0.4586, 0.3962]], "relaxed_in": "optB86b-vdW", "starting_structure": "a measured one from the Crystallography Open Database", "before_relaxation": {"space_group": "Cmc2_1", "cell": {"a": 3.526, "b": 20.563, "c": 13.666}, "sites": [["Si", "4a", 0, 0.06, 0], ["Si", "4a", 0, 0.1707, 0.0422], ["Si", "4a", 0, 0.2019, 0.6147], ["Si", "4a", 0, 0.2048, 0.443], ["Si", "4a", 0, 0.4326, 0.9279], ["Si", "4a", 0, 0.4358, 0.0994], ["P", "4a", 0, 0.0003, 0.6423], ["P", "4a", 0, 0.1138, 0.3497], ["P", "4a", 0, 0.231, 0.9001], ["P", "4a", 0, 0.3104, 0.6447], ["P", "4a", 0, 0.3445, 0.1928], ["P", "4a", 0, 0.4588, 0.3975]]}}, "measured": ["Measured at an unlisted temperature: a = 3.526 Å, b = 20.563 Å and c = 13.666 Å (Li et al., CrystEngComm, 2017; COD 7229436). The relaxed volume is 0.5% smaller. In the measured cell, the relaxed fractional coordinates put every atom within 0.04 Å of its measured place."], "notes_on_the_results": {"notes": ["Relaxed SiP: space group Cmc2_1, 24 atoms in the primitive cell, 20.55 Å³ per atom, 2.39 g/cm³", "Neighbours: Si1, Si2, Si3, Si4, Si5 and Si6 have 3 P at 2.27 to 2.31 Å and 1 Si at 2.35 Å [SiP₃, with angles of 101, 109, 115 and 116°]. P1, P2, P3, P4, P5 and P6 have 3 Si at 2.27 to 2.31 Å.", "The strongest bonds, judged by their lengths, form layers, and the shortest contact between those is P–P at 3.60 Å.", "Formation energy: −0.150 eV per atom, from Si (space group Fd-3m) and black P (space group Cmce; measured enthalpies usually start from red P or else from white P, which lies higher).", "Magnetism: no moments survive from a start with parallel spins.", "Band gap (optB86b-vdW): 1.16 eV, indirect, from a point near k = (0.07, 0.11, 0) to a point near k = (0.36, 0.93, 0). The least direct gap is 1.33 eV, at Γ. Here k is in the reciprocal axes of the conventional cell."]}, "run_times": {"this_calculation": ["VASP, optB86b-vdW single point (24 atoms, 10 k-points, spin-polarised, light settings): 41 s on 32 vCPUs (AMD EPYC).", "The learned potential PET-OMat, finite-difference Hessian to precondition DFT's relaxation, 2 runs (24 atoms): 12 s each on 4 vCPUs (Intel Xeon).", "VASP, optB86b-vdW relaxation, 2 runs (24 atoms): 3.5 min (10 k-points, 7 steps) and 3.5 min (81 k-points, 3 steps) on 32 vCPUs.", "VASP, optB86b-vdW single point with band energies (24 atoms, 20 k-points, bands at 114 k-points): 98 s on 32 vCPUs (AMD EPYC).", "Together these used 5.0 vCPU-hours."]}}